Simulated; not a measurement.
{"material": "amorphous Ga₀.₆Al₀.₄O₁.₅ on GaN", "family": "amorphous insulators on GaN and silicon carbide", "design": {"channel": "GaN", "host": "Ga", "guest": "Al", "share": 0.4, "nitrogen": 0}, "what": "one periodic stack of amorphous Ga₀.₆Al₀.₄O₁.₅ and GaN(0001), with two interfaces", "formula": "Al21Ga151H18N120O87", "method": "Quenched from the melt with the learned potential PET-MAD, and partly relaxed in r²SCAN with the channel's inner planes held. The barriers use this stack's line-up, HSE06 edges for the channel, and dielectric-dependent PBE0 edges for the vibrating glass. The channel is two mirrored halves, whose backs are capped with hydrogen and face each other across a gap.", "check_against_measurements": {"summary": "Barriers for holes were compared with 18 photoemission values from three groups, mostly of simple oxides on GaN. A change of insulator within one group's values was 0.63 eV off, against 1.03 eV for predicting no change, but among the metal oxides alone it was hardly better than predicting no change. Barriers for electrons failed the same check (1.6 eV off, no better than no change), and oxynitrides, the interface's own dipole and the other properties are unchecked.", "properties": {"barrier for holes": {"bar": "missed, with an error in a change of 0.63 eV, where 0.5 was allowed and predicting no change gives 1.03", "least_change_taken_as_resolved": "0.65 eV"}}, "failed": {"barrier for electrons": "an error in a change of 1.63 eV, against a bar of 0.50 and 1.60 for predicting no change"}}, "known_limit": "Against 12 measured cases on GaN and SiC, ten of this method's conduction edges were within about 0.8 eV, as often high as low. MgO's was about 3 eV too low, and that of an oxide of Al and Ti 1.5 eV too high. So a change in the barrier for electrons between insulators was no better than predicting none.", "caveats": ["By our own rule, a cell is partly crystallised if its cations' strongest Bragg peak is over half a perfect crystal's. Glassy ones have 0.15 to 0.4 of it, and some lie between.", "The hybrid's gaps of these glasses can miss those of real films by about 2 eV either way. Silica's is 9.9 eV against a measured 8.9 (Afanas'ev and Stesmans, 2000), and MgO's barriers on GaN are 2.3 eV for holes and 0.1 for electrons, against a measured 1.2 and 2.8 (Supardan and colleagues, 2019)."], "against_photoemission": "This very pair wasn't compared. In the check's Ga₂O₃ on GaN, the insulator's conduction edge over the channel's valence edge is 0.38 eV below one group's measured value, and the barrier for holes is within 0.1 eV of one group's measured value. This design may miss by another amount.", "quench_ps": 14.1, "partly_crystallised": false, "strongest_bragg_peak_of_the_cations": 0.216, "barriers_ev": {"electrons": 0.923, "holes": 1.307}, "r2scan_gap_at_one_k_point_ev": 2.238, "largest_force_left_ev_angstrom": 0.115, "structure_from_learned_potential": {"lattice_angstrom": [[9.567, 5.524, 0.0], [-9.567, 5.524, 0.0], [0.0, 0.0, 45.662]], "sites_fractional": [["Ga", 0.0029, 0.5033, 0.6145], ["Ga", 0.1702, 0.8338, 0.6149], ["Ga", 0.0027, 0.9961, 0.6145], ["Ga", 0.1755, 0.3328, 0.6156], ["Ga", 0.3296, 0.6624, 0.6135], ["Ga", 0.338, 0.1648, 0.6128], ["Ga", 0.5053, 0.4965, 0.6124], ["Ga", 0.6602, 0.825, 0.6173], ["Ga", 0.5019, 0.9985, 0.6144], ["Ga", 0.6709, 0.3264, 0.6132], ["Ga", 0.8353, 0.6655, 0.6119], ["Ga", 0.8321, 0.1584, 0.6174], ["N", 0.1672, 0.6681, 0.5993], ["N", 0.3356, 0.9981, 0.6001], ["N", 0.1692, 0.1655, 0.6007], ["N", 0.3376, 0.4986, 0.6001], ["N", 0.4982, 0.8295, 0.6013], ["N", 0.5049, 0.3297, 0.5992], ["N", 0.6678, 0.6663, 0.5999], ["N", 0.8316, 0.9917, 0.6019], ["N", 0.6703, 0.1588, 0.5997], ["N", 0.835, 0.4982, 0.5992], ["N", 0.004, 0.832, 0.6002], ["N", 0.003, 0.3305, 0.6039], ["Ga", 0.1664, 0.6672, 0.5573], ["Ga", 0.3337, 0.9994, 0.5575], ["Ga", 0.1669, 0.1667, 0.5577], ["Ga", 0.3336, 0.4998, 0.5575], ["Ga", 0.5003, 0.833, 0.5582], ["Ga", 0.501, 0.3328, 0.557], ["Ga", 0.6668, 0.6675, 0.5574], ["Ga", 0.8324, 0.9985, 0.5587], ["Ga", 0.6674, 0.1653, 0.5576], ["Ga", 0.8335, 0.4996, 0.5571], ["Ga", 0.0011, 0.8335, 0.5575], ["Ga", 0.9999, 0.3325, 0.559], ["N", 0.0, 0.5, 0.5436], ["N", 0.1667, 0.8333, 0.5436], ["N", 0.0, 0.0, 0.5436], ["N", 0.1667, 0.3333, 0.5436], ["N", 0.3333, 0.6667, 0.5436], ["N", 0.3333, 0.1667, 0.5436], ["N", 0.5, 0.5, 0.5436], ["N", 0.6667, 0.8333, 0.5436], ["N", 0.5, 0.0, 0.5436], ["N", 0.6667, 0.3333, 0.5436], ["N", 0.8333, 0.6667, 0.5436], ["N", 0.8333, 0.1667, 0.5436], ["Ga", 0.0, 0.5, 0.5007], ["Ga", 0.1667, 0.8333, 0.5007], ["Ga", 0.0, 0.0, 0.5007], ["Ga", 0.1667, 0.3333, 0.5007], ["Ga", 0.3333, 0.6667, 0.5007], ["Ga", 0.3333, 0.1667, 0.5007], ["Ga", 0.5, 0.5, 0.5007], ["Ga", 0.6667, 0.8333, 0.5007], ["Ga", 0.5, 0.0, 0.5007], ["Ga", 0.6667, 0.3333, 0.5007], ["Ga", 0.8333, 0.6667, 0.5007], ["Ga", 0.8333, 0.1667, 0.5007], ["N", 0.1667, 0.6667, 0.4867], ["N", 0.3333, 1.0, 0.4867], ["N", 0.1667, 0.1667, 0.4867], ["N", 0.3333, 0.5, 0.4867], ["N", 0.5, 0.8333, 0.4867], ["N", 0.5, 0.3333, 0.4867], ["N", 0.6667, 0.6667, 0.4867], ["N", 0.8333, 1.0, 0.4867], ["N", 0.6667, 0.1667, 0.4867], ["N", 0.8333, 0.5, 0.4867], ["N", 0.0, 0.8333, 0.4867], ["N", 1.0, 0.3333, 0.4867], ["Ga", 0.1667, 0.6667, 0.4438], ["Ga", 0.3333, 1.0, 0.4438], ["Ga", 0.1667, 0.1667, 0.4438], ["Ga", 0.3333, 0.5, 0.4438], ["Ga", 0.5, 0.8333, 0.4438], ["Ga", 0.5, 0.3333, 0.4438], ["Ga", 0.6667, 0.6667, 0.4438], ["Ga", 0.8333, 1.0, 0.4438], ["Ga", 0.6667, 0.1667, 0.4438], ["Ga", 0.8333, 0.5, 0.4438], ["Ga", 0.0, 0.8333, 0.4438], ["Ga", 1.0, 0.3333, 0.4438], ["N", 0.0, 0.5, 0.4298], ["N", 0.1667, 0.8333, 0.4298], ["N", 0.0, 0.0, 0.4298], ["N", 0.1667, 0.3333, 0.4298], ["N", 0.3333, 0.6667, 0.4298], ["N", 0.3333, 0.1667, 0.4298], ["N", 0.5, 0.5, 0.4298], ["N", 0.6667, 0.8333, 0.4298], ["N", 0.5, 0.0, 0.4298], ["N", 0.6667, 0.3333, 0.4298], ["N", 0.8333, 0.6667, 0.4298], ["N", 0.8333, 0.1667, 0.4298], ["Ga", 0.0, 0.5, 0.387], ["Ga", 0.1667, 0.8333, 0.387], ["Ga", 0.0, 0.0, 0.387], ["Ga", 0.1667, 0.3333, 0.387], ["Ga", 0.3333, 0.6667, 0.387], ["Ga", 0.3333, 0.1667, 0.387], ["Ga", 0.5, 0.5, 0.387], ["Ga", 0.6667, 0.8333, 0.387], ["Ga", 0.5, 0.0, 0.387], ["Ga", 0.6667, 0.3333, 0.387], ["Ga", 0.8333, 0.6667, 0.387], ["Ga", 0.8333, 0.1667, 0.387], ["N", 0.1667, 0.6667, 0.3729], ["N", 0.3333, 1.0, 0.3729], ["N", 0.1667, 0.1667, 0.3729], ["N", 0.3333, 0.5, 0.3729], ["N", 0.5, 0.8333, 0.3729], ["N", 0.5, 0.3333, 0.3729], ["N", 0.6667, 0.6667, 0.3729], ["N", 0.8333, 1.0, 0.3729], ["N", 0.6667, 0.1667, 0.3729], ["N", 0.8333, 0.5, 0.3729], ["N", 0.0, 0.8333, 0.3729], ["N", 1.0, 0.3333, 0.3729], ["H", 0.3333, 1.0, 0.3506], ["H", 0.1667, 0.1667, 0.3506], ["H", 0.3333, 0.5, 0.3506], ["H", 0.5, 0.8333, 0.3506], ["H", 0.6667, 0.6667, 0.3506], ["H", 0.6667, 0.1667, 0.3506], ["H", 0.8333, 0.5, 0.3506], ["H", 0.0, 0.8333, 0.3506], ["H", 1.0, 0.3333, 0.3506], ["Ga", 0.9986, 0.5007, 0.0], ["Ga", 0.163, 0.83, 0.9978], ["Ga", 0.9998, 0.0001, 0.0005], ["Ga", 0.159, 0.3331, 0.0015], ["Ga", 0.3306, 0.67, 0.0002], ["Ga", 0.3289, 0.1705, 0.9982], ["Ga", 0.4993, 0.5002, 0.0023], ["Ga", 0.6635, 0.8339, 0.0023], ["Ga", 0.5033, 0.0058, 0.0006], ["Ga", 0.6582, 0.3312, 0.9999], ["Ga", 0.831, 0.6702, 0.0001], ["Ga", 0.8325, 0.1722, 0.0009], ["N", 0.1647, 0.6683, 0.0142], ["N", 0.3301, 0.0014, 0.0111], ["N", 0.1644, 0.1675, 0.0147], ["N", 0.3309, 0.502, 0.0129], ["N", 0.4969, 0.8351, 0.0149], ["N", 0.4934, 0.3315, 0.015], ["N", 0.6656, 0.6684, 0.0153], ["N", 0.8324, 0.0019, 0.0132], ["N", 0.6656, 0.1702, 0.0153], ["N", 0.8287, 0.5008, 0.0122], ["N", 0.9996, 0.833, 0.0139], ["N", 0.9968, 0.3366, 0.016], ["Ga", 0.1664, 0.6671, 0.0567], ["Ga", 0.3325, 0.0002, 0.0556], ["Ga", 0.1671, 0.1668, 0.0569], ["Ga", 0.3328, 0.5004, 0.0566], ["Ga", 0.4993, 0.8335, 0.0572], ["Ga", 0.499, 0.3322, 0.0572], ["Ga", 0.6671, 0.6669, 0.0576], ["Ga", 0.8338, 0.0008, 0.0567], ["Ga", 0.6667, 0.1673, 0.0573], ["Ga", 0.8327, 0.4998, 0.0561], ["Ga", 0.0005, 0.8332, 0.0566], ["Ga", 0.9996, 0.3339, 0.0576], ["N", 0.0, 0.5, 0.0709], ["N", 0.1667, 0.8333, 0.0709], ["N", 0.0, 0.0, 0.0709], ["N", 0.1667, 0.3333, 0.0709], ["N", 0.3333, 0.6667, 0.0709], ["N", 0.3333, 0.1667, 0.0709], ["N", 0.5, 0.5, 0.0709], ["N", 0.6667, 0.8333, 0.0709], ["N", 0.5, 0.0, 0.0709], ["N", 0.6667, 0.3333, 0.0709], ["N", 0.8333, 0.6667, 0.0709], ["N", 0.8333, 0.1667, 0.0709], ["Ga", 0.0, 0.5, 0.1138], ["Ga", 0.1667, 0.8333, 0.1138], ["Ga", 0.0, 0.0, 0.1138], ["Ga", 0.1667, 0.3333, 0.1138], ["Ga", 0.3333, 0.6667, 0.1138], ["Ga", 0.3333, 0.1667, 0.1138], ["Ga", 0.5, 0.5, 0.1138], ["Ga", 0.6667, 0.8333, 0.1138], ["Ga", 0.5, 0.0, 0.1138], ["Ga", 0.6667, 0.3333, 0.1138], ["Ga", 0.8333, 0.6667, 0.1138], ["Ga", 0.8333, 0.1667, 0.1138], ["N", 0.1667, 0.6667, 0.1278], ["N", 0.3333, 1.0, 0.1278], ["N", 0.1667, 0.1667, 0.1278], ["N", 0.3333, 0.5, 0.1278], ["N", 0.5, 0.8333, 0.1278], ["N", 0.5, 0.3333, 0.1278], ["N", 0.6667, 0.6667, 0.1278], ["N", 0.8333, 1.0, 0.1278], ["N", 0.6667, 0.1667, 0.1278], ["N", 0.8333, 0.5, 0.1278], ["N", 0.0, 0.8333, 0.1278], ["N", 1.0, 0.3333, 0.1278], ["Ga", 0.1667, 0.6667, 0.1706], ["Ga", 0.3333, 1.0, 0.1706], ["Ga", 0.1667, 0.1667, 0.1706], ["Ga", 0.3333, 0.5, 0.1706], ["Ga", 0.5, 0.8333, 0.1706], ["Ga", 0.5, 0.3333, 0.1706], ["Ga", 0.6667, 0.6667, 0.1706], ["Ga", 0.8333, 1.0, 0.1706], ["Ga", 0.6667, 0.1667, 0.1706], ["Ga", 0.8333, 0.5, 0.1706], ["Ga", 0.0, 0.8333, 0.1706], ["Ga", 1.0, 0.3333, 0.1706], ["N", 0.0, 0.5, 0.1847], ["N", 0.1667, 0.8333, 0.1847], ["N", 0.0, 0.0, 0.1847], ["N", 0.1667, 0.3333, 0.1847], ["N", 0.3333, 0.6667, 0.1847], ["N", 0.3333, 0.1667, 0.1847], ["N", 0.5, 0.5, 0.1847], ["N", 0.6667, 0.8333, 0.1847], ["N", 0.5, 0.0, 0.1847], ["N", 0.6667, 0.3333, 0.1847], ["N", 0.8333, 0.6667, 0.1847], ["N", 0.8333, 0.1667, 0.1847], ["Ga", 0.0, 0.5, 0.2275], ["Ga", 0.1667, 0.8333, 0.2275], ["Ga", 0.0, 0.0, 0.2275], ["Ga", 0.1667, 0.3333, 0.2275], ["Ga", 0.3333, 0.6667, 0.2275], ["Ga", 0.3333, 0.1667, 0.2275], ["Ga", 0.5, 0.5, 0.2275], ["Ga", 0.6667, 0.8333, 0.2275], ["Ga", 0.5, 0.0, 0.2275], ["Ga", 0.6667, 0.3333, 0.2275], ["Ga", 0.8333, 0.6667, 0.2275], ["Ga", 0.8333, 0.1667, 0.2275], ["N", 0.1667, 0.6667, 0.2415], ["N", 0.3333, 1.0, 0.2415], ["N", 0.1667, 0.1667, 0.2415], ["N", 0.3333, 0.5, 0.2415], ["N", 0.5, 0.8333, 0.2415], ["N", 0.5, 0.3333, 0.2415], ["N", 0.6667, 0.6667, 0.2415], ["N", 0.8333, 1.0, 0.2415], ["N", 0.6667, 0.1667, 0.2415], ["N", 0.8333, 0.5, 0.2415], ["N", 0.0, 0.8333, 0.2415], ["N", 1.0, 0.3333, 0.2415], ["H", 0.3333, 1.0, 0.2639], ["H", 0.1667, 0.1667, 0.2639], ["H", 0.3333, 0.5, 0.2639], ["H", 0.5, 0.8333, 0.2639], ["H", 0.6667, 0.6667, 0.2639], ["H", 0.6667, 0.1667, 0.2639], ["H", 0.8333, 0.5, 0.2639], ["H", 0.0, 0.8333, 0.2639], ["H", 1.0, 0.3333, 0.2639], ["O", 0.4428, 0.9082, 0.853], ["O", 0.8727, 0.7075, 0.7504], ["Al", 0.9929, 0.3404, 0.9399], ["O", 0.1739, 0.7125, 0.7505], ["Ga", 0.6006, 0.7858, 0.8838], ["Al", 0.3474, 0.7853, 0.7356], ["O", 0.8997, 0.5092, 0.8612], ["O", 0.521, 0.4732, 0.6528], ["O", 0.6032, 0.2904, 0.9612], ["O", 0.3781, 0.4026, 0.9142], ["Al", 0.4581, 0.5109, 0.7263], ["Ga", 0.9968, 0.4863, 0.8299], ["Al", 0.1651, 0.321, 0.769], ["O", 0.3625, 0.1809, 0.6534], ["O", 0.5414, 0.5042, 0.9628], ["Ga", 0.3853, 0.0507, 0.677], ["O", 0.0326, 0.9274, 0.7966], ["Ga", 0.1715, 0.6484, 0.9374], ["Ga", 0.2165, 0.725, 0.7903], ["Al", 0.0312, 0.222, 0.8328], ["O", 0.5334, 0.8723, 0.9098], ["Ga", 0.2133, 0.3831, 0.8991], ["O", 0.2601, 0.784, 0.9025], ["Al", 0.2989, 0.7322, 0.8618], ["Al", 0.6816, 0.3142, 0.8189], ["Ga", 0.859, 0.9237, 0.7937], ["O", 0.7337, 0.7644, 0.8112], ["Ga", 0.3043, 0.5146, 0.8313], ["O", 0.6433, 0.9465, 0.7038], ["O", 0.5519, 0.1337, 0.909], ["O", 0.6679, 0.2711, 0.8575], ["O", 0.7746, 0.902, 0.7562], ["Ga", 0.9951, 0.8278, 0.9402], ["Al", 0.6551, 0.6668, 0.9463], ["O", 0.1299, 0.7916, 0.9572], ["O", 0.6683, 0.5848, 0.8613], ["O", 0.033, 0.6414, 0.8053], ["O", 0.4628, 0.9389, 0.7546], ["Al", 0.4824, 0.3468, 0.9414], ["O", 0.4589, 0.3401, 0.8627], ["O", 0.5438, 0.1493, 0.8071], ["O", 0.3401, 0.7095, 0.9594], ["O", 0.6122, 0.765, 0.6564], ["Ga", 0.9552, 0.9648, 0.8765], ["O", 0.3392, 0.089, 0.7587], ["O", 0.316, 0.4573, 0.7533], ["Ga", 0.06, 0.8103, 0.8228], ["Ga", 0.7228, 0.5083, 0.7644], ["Al", 0.9923, 0.6525, 0.7373], ["O", 0.2689, 0.6224, 0.6517], ["Ga", 0.8266, 0.4919, 0.6672], ["Ga", 0.1169, 0.8239, 0.8882], ["O", 0.1199, 0.4959, 0.7003], ["O", 0.8415, 0.2998, 0.915], ["Ga", 0.2815, 0.1648, 0.7298], ["Al", 0.8629, 0.2234, 0.7814], ["O", 0.1767, 0.8029, 0.853], ["Ga", 0.3886, 0.0268, 0.8311], ["O", 0.7205, 0.3174, 0.6508], ["Ga", 0.6713, 0.1123, 0.6805], ["O", 0.0195, 0.9944, 0.6546], ["O", 0.5423, 0.1522, 0.7018], ["O", 0.2975, 0.1396, 0.8185], ["O", 0.81, 0.2716, 0.7032], ["Al", 0.5281, 0.485, 0.8891], ["O", 0.3678, 0.082, 0.871], ["O", 0.1362, 0.4816, 0.9158], ["O", 0.157, 0.348, 0.8073], ["O", 0.6259, 0.7968, 0.962], ["O", 0.1669, 0.165, 0.7612], ["Ga", 0.4519, 0.6105, 0.7768], ["O", 0.2313, 0.3491, 0.6561], ["O", 0.2328, 0.0269, 0.7012], ["O", 0.3529, 0.7852, 0.6975], ["O", 0.2547, 0.9039, 0.8023], ["O", 0.4751, 0.7288, 0.7433], ["O", 0.1134, 0.297, 0.9628], ["O", 0.0756, 0.9526, 0.9061], ["O", 0.5938, 0.3872, 0.9093], ["O", 0.317, 0.2099, 0.9575], ["Al", 0.2424, 0.4909, 0.6769], ["O", 0.917, 0.8998, 0.7034], ["O", 0.8643, 0.4781, 0.745], ["Ga", 0.4455, 0.9641, 0.8919], ["O", 0.4042, 0.5675, 0.6944], ["O", 0.8236, 0.6571, 0.6526], ["O", 0.1913, 0.8563, 0.6561], ["O", 0.8469, 0.3422, 0.8056], ["O", 0.4251, 0.6654, 0.8666], ["O", 0.0728, 0.1049, 0.8516], ["O", 0.0316, 0.9998, 0.9604], ["Al", 0.3755, 0.3309, 0.6699], ["Ga", 0.6363, 0.9478, 0.7451], ["Ga", 0.8432, 0.6299, 0.8745], ["O", 0.8348, 0.2093, 0.962], ["O", 0.9035, 0.1106, 0.8043], ["Ga", 0.9871, 0.3253, 0.716], ["O", 0.9593, 0.308, 0.8523], ["O", 0.3348, 0.6604, 0.7985], ["O", 0.6449, 0.692, 0.7081], ["Ga", 0.928, 0.0541, 0.6809], ["O", 0.0256, 0.5005, 0.9604], ["O", 0.0429, 0.72, 0.7011], ["Al", 0.7972, 0.791, 0.7308], ["O", 0.5469, 0.007, 0.9614], ["O", 0.7147, 0.4871, 0.6972], ["O", 0.3885, 0.3324, 0.7091], ["O", 0.0071, 0.3113, 0.7569], ["Ga", 0.2777, 0.2165, 0.8519], ["O", 0.1795, 0.571, 0.845], ["O", 0.9503, 0.8051, 0.8558], ["Ga", 0.692, 0.3316, 0.7184], ["Al", 0.5075, 0.8444, 0.947], ["Al", 0.1409, 0.169, 0.944], ["Ga", 0.5226, 0.1242, 0.7657], ["Ga", 0.6646, 0.6291, 0.6718], ["O", 0.5811, 0.5569, 0.7567], ["O", 0.0396, 0.2028, 0.7029], ["O", 0.6134, 0.655, 0.9095], ["Ga", 0.839, 0.3269, 0.8766], ["O", 0.4654, 0.5338, 0.8133], ["O", 0.7787, 0.925, 0.8791], ["O", 0.0781, 0.2069, 0.912], ["O", 0.2356, 0.3641, 0.8593], ["O", 0.0032, 0.5502, 0.6536], ["Al", 0.6425, 0.5932, 0.8226], ["O", 0.5055, 0.0095, 0.6549], ["O", 0.8124, 0.101, 0.6572], ["Ga", 0.1667, 0.6861, 0.6769], ["O", 0.9532, 0.6853, 0.9086], ["O", 0.8235, 0.7114, 0.9597], ["O", 0.6938, 0.4763, 0.8064], ["Al", 0.5299, 0.245, 0.8821], ["Ga", 0.0638, 0.8886, 0.6831], ["Al", 0.2103, 0.0558, 0.7858], ["O", 0.7092, 0.126, 0.7619], ["Ga", 0.6769, 0.1914, 0.9407], ["Al", 0.5222, 0.7644, 0.6918], ["O", 0.6019, 0.3123, 0.7534]]}, "structure_after_r2scan": {"lattice_angstrom": [[9.567, 5.524, 0.0], [-9.567, 5.524, 0.0], [0.0, 0.0, 45.662]], "sites_fractional": [["Ga", 0.0026, 0.5033, 0.6146], ["Ga", 0.17, 0.8334, 0.6149], ["Ga", 0.0026, 0.9964, 0.6145], ["Ga", 0.1759, 0.3329, 0.6156], ["Ga", 0.3297, 0.6619, 0.6137], ["Ga", 0.3383, 0.1646, 0.613], ["Ga", 0.5057, 0.4966, 0.6126], ["Ga", 0.6597, 0.8249, 0.6173], ["Ga", 0.502, 0.9987, 0.6146], ["Ga", 0.6713, 0.3265, 0.6132], ["Ga", 0.8352, 0.6659, 0.612], ["Ga", 0.8319, 0.1583, 0.6174], ["N", 0.1673, 0.6677, 0.5994], ["N", 0.3356, 0.998, 0.6001], ["N", 0.1697, 0.1655, 0.6008], ["N", 0.3381, 0.4986, 0.6002], ["N", 0.4981, 0.8294, 0.6014], ["N", 0.5049, 0.3297, 0.5993], ["N", 0.6677, 0.6664, 0.5999], ["N", 0.8315, 0.9916, 0.602], ["N", 0.6704, 0.1589, 0.5997], ["N", 0.8352, 0.4989, 0.5992], ["N", 0.0041, 0.8324, 0.6003], ["N", 0.0033, 0.3305, 0.604], ["Ga", 0.1665, 0.6673, 0.5574], ["Ga", 0.3337, 0.9994, 0.5576], ["Ga", 0.1669, 0.1668, 0.5579], ["Ga", 0.3337, 0.4999, 0.5576], ["Ga", 0.5003, 0.8331, 0.5583], ["Ga", 0.5011, 0.3329, 0.5571], ["Ga", 0.6668, 0.6675, 0.5575], ["Ga", 0.8323, 0.9985, 0.5588], ["Ga", 0.6674, 0.1653, 0.5577], ["Ga", 0.8335, 0.4997, 0.5572], ["Ga", 0.0011, 0.8335, 0.5576], ["Ga", 0.9999, 0.3324, 0.5591], ["N", 0.0, 0.5, 0.5436], ["N", 0.1667, 0.8333, 0.5436], ["N", 0.0, 0.0, 0.5436], ["N", 0.1667, 0.3333, 0.5436], ["N", 0.3333, 0.6667, 0.5436], ["N", 0.3333, 0.1667, 0.5436], ["N", 0.5, 0.5, 0.5436], ["N", 0.6667, 0.8333, 0.5436], ["N", 0.5, 0.0, 0.5436], ["N", 0.6667, 0.3333, 0.5436], ["N", 0.8333, 0.6667, 0.5436], ["N", 0.8333, 0.1667, 0.5436], ["Ga", 0.0, 0.5, 0.5007], ["Ga", 0.1667, 0.8333, 0.5007], ["Ga", 0.0, 0.0, 0.5007], ["Ga", 0.1667, 0.3333, 0.5007], ["Ga", 0.3333, 0.6667, 0.5007], ["Ga", 0.3333, 0.1667, 0.5007], ["Ga", 0.5, 0.5, 0.5007], ["Ga", 0.6667, 0.8333, 0.5007], ["Ga", 0.5, 0.0, 0.5007], ["Ga", 0.6667, 0.3333, 0.5007], ["Ga", 0.8333, 0.6667, 0.5007], ["Ga", 0.8333, 0.1667, 0.5007], ["N", 0.1667, 0.6667, 0.4867], ["N", 0.3333, 1.0, 0.4867], ["N", 0.1667, 0.1667, 0.4867], ["N", 0.3333, 0.5, 0.4867], ["N", 0.5, 0.8333, 0.4867], ["N", 0.5, 0.3333, 0.4867], ["N", 0.6667, 0.6667, 0.4867], ["N", 0.8333, 1.0, 0.4867], ["N", 0.6667, 0.1667, 0.4867], ["N", 0.8333, 0.5, 0.4867], ["N", 0.0, 0.8333, 0.4867], ["N", 1.0, 0.3333, 0.4867], ["Ga", 0.1667, 0.6667, 0.4438], ["Ga", 0.3333, 1.0, 0.4438], ["Ga", 0.1667, 0.1667, 0.4438], ["Ga", 0.3333, 0.5, 0.4438], ["Ga", 0.5, 0.8333, 0.4438], ["Ga", 0.5, 0.3333, 0.4438], ["Ga", 0.6667, 0.6667, 0.4438], ["Ga", 0.8333, 1.0, 0.4438], ["Ga", 0.6667, 0.1667, 0.4438], ["Ga", 0.8333, 0.5, 0.4438], ["Ga", 0.0, 0.8333, 0.4438], ["Ga", 1.0, 0.3333, 0.4438], ["N", 0.0, 0.5, 0.4298], ["N", 0.1667, 0.8333, 0.4298], ["N", 0.0, 0.0, 0.4298], ["N", 0.1667, 0.3333, 0.4298], ["N", 0.3333, 0.6667, 0.4298], ["N", 0.3333, 0.1667, 0.4298], ["N", 0.5, 0.5, 0.4298], ["N", 0.6667, 0.8333, 0.4298], ["N", 0.5, 0.0, 0.4298], ["N", 0.6667, 0.3333, 0.4298], ["N", 0.8333, 0.6667, 0.4298], ["N", 0.8333, 0.1667, 0.4298], ["Ga", 0.0, 0.5, 0.387], ["Ga", 0.1667, 0.8333, 0.387], ["Ga", 0.0, 0.0, 0.387], ["Ga", 0.1667, 0.3333, 0.387], ["Ga", 0.3333, 0.6667, 0.387], ["Ga", 0.3333, 0.1667, 0.387], ["Ga", 0.5, 0.5, 0.387], ["Ga", 0.6667, 0.8333, 0.387], ["Ga", 0.5, 0.0, 0.387], ["Ga", 0.6667, 0.3333, 0.387], ["Ga", 0.8333, 0.6667, 0.387], ["Ga", 0.8333, 0.1667, 0.387], ["N", 0.1667, 0.6667, 0.3729], ["N", 0.3333, 1.0, 0.3729], ["N", 0.1667, 0.1667, 0.3729], ["N", 0.3333, 0.5, 0.3729], ["N", 0.5, 0.8333, 0.3729], ["N", 0.5, 0.3333, 0.3729], ["N", 0.6667, 0.6667, 0.3729], ["N", 0.8333, 1.0, 0.3729], ["N", 0.6667, 0.1667, 0.3729], ["N", 0.8333, 0.5, 0.3729], ["N", 0.0, 0.8333, 0.3729], ["N", 1.0, 0.3333, 0.3729], ["H", 0.3333, 1.0, 0.3506], ["H", 0.1667, 0.1667, 0.3506], ["H", 0.3333, 0.5, 0.3506], ["H", 0.5, 0.8333, 0.3506], ["H", 0.6667, 0.6667, 0.3506], ["H", 0.6667, 0.1667, 0.3506], ["H", 0.8333, 0.5, 0.3506], ["H", 0.0, 0.8333, 0.3506], ["H", 1.0, 0.3333, 0.3506], ["Ga", 0.9993, 0.5019, 0.9998], ["Ga", 0.1635, 0.8313, 0.9975], ["Ga", 0.0009, 0.002, 0.0002], ["Ga", 0.1596, 0.3346, 0.0012], ["Ga", 0.3314, 0.6719, 0.9998], ["Ga", 0.3299, 0.1726, 0.9979], ["Ga", 0.5005, 0.502, 0.0019], ["Ga", 0.6641, 0.8355, 0.0019], ["Ga", 0.5039, 0.0076, 0.0002], ["Ga", 0.659, 0.3325, 0.9995], ["Ga", 0.8319, 0.6723, 0.9998], ["Ga", 0.8332, 0.174, 0.0006], ["N", 0.1656, 0.6697, 0.0141], ["N", 0.3307, 0.0031, 0.011], ["N", 0.1655, 0.1691, 0.0145], ["N", 0.3319, 0.5038, 0.0127], ["N", 0.4978, 0.8369, 0.0147], ["N", 0.4945, 0.3332, 0.0148], ["N", 0.6665, 0.6702, 0.0152], ["N", 0.8332, 0.0035, 0.013], ["N", 0.6661, 0.1716, 0.0152], ["N", 0.8294, 0.5025, 0.012], ["N", 0.0005, 0.8348, 0.0138], ["N", 0.9975, 0.338, 0.0159], ["Ga", 0.1664, 0.6672, 0.0566], ["Ga", 0.3325, 0.0003, 0.0555], ["Ga", 0.1671, 0.1669, 0.0568], ["Ga", 0.3328, 0.5005, 0.0564], ["Ga", 0.4993, 0.8337, 0.0571], ["Ga", 0.499, 0.3323, 0.057], ["Ga", 0.6672, 0.667, 0.0574], ["Ga", 0.8339, 0.001, 0.0565], ["Ga", 0.6667, 0.1674, 0.0571], ["Ga", 0.8327, 0.4999, 0.0559], ["Ga", 0.0005, 0.8333, 0.0565], ["Ga", 0.9996, 0.334, 0.0575], ["N", 0.0, 0.5, 0.0709], ["N", 0.1667, 0.8333, 0.0709], ["N", 0.0, 0.0, 0.0709], ["N", 0.1667, 0.3333, 0.0709], ["N", 0.3333, 0.6667, 0.0709], ["N", 0.3333, 0.1667, 0.0709], ["N", 0.5, 0.5, 0.0709], ["N", 0.6667, 0.8333, 0.0709], ["N", 0.5, 0.0, 0.0709], ["N", 0.6667, 0.3333, 0.0709], ["N", 0.8333, 0.6667, 0.0709], ["N", 0.8333, 0.1667, 0.0709], ["Ga", 0.0, 0.5, 0.1138], ["Ga", 0.1667, 0.8333, 0.1138], ["Ga", 0.0, 0.0, 0.1138], ["Ga", 0.1667, 0.3333, 0.1138], ["Ga", 0.3333, 0.6667, 0.1138], ["Ga", 0.3333, 0.1667, 0.1138], ["Ga", 0.5, 0.5, 0.1138], ["Ga", 0.6667, 0.8333, 0.1138], ["Ga", 0.5, 0.0, 0.1138], ["Ga", 0.6667, 0.3333, 0.1138], ["Ga", 0.8333, 0.6667, 0.1138], ["Ga", 0.8333, 0.1667, 0.1138], ["N", 0.1667, 0.6667, 0.1278], ["N", 0.3333, 1.0, 0.1278], ["N", 0.1667, 0.1667, 0.1278], ["N", 0.3333, 0.5, 0.1278], ["N", 0.5, 0.8333, 0.1278], ["N", 0.5, 0.3333, 0.1278], ["N", 0.6667, 0.6667, 0.1278], ["N", 0.8333, 1.0, 0.1278], ["N", 0.6667, 0.1667, 0.1278], ["N", 0.8333, 0.5, 0.1278], ["N", 0.0, 0.8333, 0.1278], ["N", 1.0, 0.3333, 0.1278], ["Ga", 0.1667, 0.6667, 0.1706], ["Ga", 0.3333, 1.0, 0.1706], ["Ga", 0.1667, 0.1667, 0.1706], ["Ga", 0.3333, 0.5, 0.1706], ["Ga", 0.5, 0.8333, 0.1706], ["Ga", 0.5, 0.3333, 0.1706], ["Ga", 0.6667, 0.6667, 0.1706], ["Ga", 0.8333, 1.0, 0.1706], ["Ga", 0.6667, 0.1667, 0.1706], ["Ga", 0.8333, 0.5, 0.1706], ["Ga", 0.0, 0.8333, 0.1706], ["Ga", 1.0, 0.3333, 0.1706], ["N", 0.0, 0.5, 0.1847], ["N", 0.1667, 0.8333, 0.1847], ["N", 0.0, 0.0, 0.1847], ["N", 0.1667, 0.3333, 0.1847], ["N", 0.3333, 0.6667, 0.1847], ["N", 0.3333, 0.1667, 0.1847], ["N", 0.5, 0.5, 0.1847], ["N", 0.6667, 0.8333, 0.1847], ["N", 0.5, 0.0, 0.1847], ["N", 0.6667, 0.3333, 0.1847], ["N", 0.8333, 0.6667, 0.1847], ["N", 0.8333, 0.1667, 0.1847], ["Ga", 0.0, 0.5, 0.2275], ["Ga", 0.1667, 0.8333, 0.2275], ["Ga", 0.0, 0.0, 0.2275], ["Ga", 0.1667, 0.3333, 0.2275], ["Ga", 0.3333, 0.6667, 0.2275], ["Ga", 0.3333, 0.1667, 0.2275], ["Ga", 0.5, 0.5, 0.2275], ["Ga", 0.6667, 0.8333, 0.2275], ["Ga", 0.5, 0.0, 0.2275], ["Ga", 0.6667, 0.3333, 0.2275], ["Ga", 0.8333, 0.6667, 0.2275], ["Ga", 0.8333, 0.1667, 0.2275], ["N", 0.1667, 0.6667, 0.2415], ["N", 0.3333, 1.0, 0.2415], ["N", 0.1667, 0.1667, 0.2415], ["N", 0.3333, 0.5, 0.2415], ["N", 0.5, 0.8333, 0.2415], ["N", 0.5, 0.3333, 0.2415], ["N", 0.6667, 0.6667, 0.2415], ["N", 0.8333, 1.0, 0.2415], ["N", 0.6667, 0.1667, 0.2415], ["N", 0.8333, 0.5, 0.2415], ["N", 0.0, 0.8333, 0.2415], ["N", 1.0, 0.3333, 0.2415], ["H", 0.3333, 1.0, 0.2639], ["H", 0.1667, 0.1667, 0.2639], ["H", 0.3333, 0.5, 0.2639], ["H", 0.5, 0.8333, 0.2639], ["H", 0.6667, 0.6667, 0.2639], ["H", 0.6667, 0.1667, 0.2639], ["H", 0.8333, 0.5, 0.2639], ["H", 0.0, 0.8333, 0.2639], ["H", 1.0, 0.3333, 0.2639], ["O", 0.4423, 0.9095, 0.853], ["O", 0.874, 0.7092, 0.7507], ["Al", 0.9939, 0.3427, 0.9396], ["O", 0.1744, 0.7131, 0.7505], ["Ga", 0.6006, 0.7872, 0.8835], ["Al", 0.3476, 0.7857, 0.7356], ["O", 0.9009, 0.5125, 0.8612], ["O", 0.5211, 0.4734, 0.6529], ["O", 0.6048, 0.2929, 0.9607], ["O", 0.3794, 0.4058, 0.9141], ["Al", 0.4584, 0.5105, 0.7265], ["Ga", 0.997, 0.4881, 0.8298], ["Al", 0.1649, 0.3213, 0.7691], ["O", 0.3629, 0.1802, 0.6535], ["O", 0.5429, 0.5068, 0.9624], ["Ga", 0.3848, 0.0503, 0.6774], ["O", 0.0327, 0.9285, 0.7965], ["Ga", 0.172, 0.6501, 0.9371], ["Ga", 0.2164, 0.7263, 0.7904], ["Al", 0.0318, 0.2243, 0.8329], ["O", 0.5341, 0.8745, 0.9094], ["Ga", 0.2143, 0.3856, 0.8988], ["O", 0.2602, 0.7862, 0.9025], ["Al", 0.2986, 0.7334, 0.8618], ["Al", 0.6819, 0.3155, 0.8189], ["Ga", 0.8598, 0.9258, 0.7937], ["O", 0.7343, 0.7663, 0.8109], ["Ga", 0.3053, 0.5169, 0.8311], ["O", 0.6433, 0.9465, 0.7041], ["O", 0.5525, 0.1359, 0.9089], ["O", 0.6685, 0.2726, 0.8574], ["O", 0.7752, 0.9039, 0.7563], ["Ga", 0.9969, 0.8313, 0.9399], ["Al", 0.6567, 0.6695, 0.946], ["O", 0.131, 0.7941, 0.957], ["O", 0.6688, 0.5873, 0.8612], ["O", 0.0324, 0.6422, 0.8051], ["O", 0.4618, 0.9394, 0.7546], ["Al", 0.4837, 0.3492, 0.941], ["O", 0.4602, 0.3425, 0.8626], ["O", 0.5441, 0.1503, 0.8073], ["O", 0.341, 0.7116, 0.9591], ["O", 0.6106, 0.7639, 0.6564], ["Ga", 0.9561, 0.9667, 0.8762], ["O", 0.3389, 0.089, 0.7587], ["O", 0.3158, 0.457, 0.7533], ["Ga", 0.0601, 0.8111, 0.8226], ["Ga", 0.7235, 0.509, 0.7645], ["Al", 0.9926, 0.6532, 0.7375], ["O", 0.269, 0.6223, 0.6518], ["Ga", 0.8263, 0.492, 0.6674], ["Ga", 0.1176, 0.8263, 0.8881], ["O", 0.1196, 0.4955, 0.7001], ["O", 0.8429, 0.3025, 0.9148], ["Ga", 0.2805, 0.1643, 0.73], ["Al", 0.8626, 0.2248, 0.7815], ["O", 0.1764, 0.8039, 0.8529], ["Ga", 0.388, 0.0282, 0.8311], ["O", 0.7214, 0.3183, 0.6506], ["Ga", 0.6707, 0.1122, 0.6809], ["O", 0.0186, 0.9942, 0.6546], ["O", 0.5418, 0.153, 0.7019], ["O", 0.2977, 0.1421, 0.8185], ["O", 0.81, 0.2724, 0.7032], ["Al", 0.5289, 0.4873, 0.8888], ["O", 0.3682, 0.0844, 0.871], ["O", 0.1368, 0.4838, 0.9155], ["O", 0.157, 0.3497, 0.8073], ["O", 0.627, 0.7993, 0.9616], ["O", 0.1656, 0.1648, 0.7613], ["Ga", 0.4519, 0.6107, 0.7767], ["O", 0.2338, 0.3505, 0.656], ["O", 0.2316, 0.0268, 0.7013], ["O", 0.3533, 0.7857, 0.6975], ["O", 0.2547, 0.9053, 0.8022], ["O", 0.4754, 0.7291, 0.7431], ["O", 0.1139, 0.2992, 0.9626], ["O", 0.0774, 0.9561, 0.9058], ["O", 0.5949, 0.3899, 0.909], ["O", 0.3181, 0.2123, 0.9572], ["Al", 0.2432, 0.4912, 0.677], ["O", 0.9164, 0.8995, 0.7035], ["O", 0.865, 0.4788, 0.745], ["Ga", 0.4455, 0.9662, 0.8919], ["O", 0.4046, 0.5677, 0.6947], ["O", 0.822, 0.6567, 0.6527], ["O", 0.1901, 0.8557, 0.656], ["O", 0.847, 0.3443, 0.8054], ["O", 0.4254, 0.6672, 0.8665], ["O", 0.0738, 0.1072, 0.8515], ["O", 0.033, 0.0032, 0.9601], ["Al", 0.3764, 0.3303, 0.6701], ["Ga", 0.6357, 0.9486, 0.7454], ["Ga", 0.8436, 0.6324, 0.8743], ["O", 0.836, 0.2113, 0.9617], ["O", 0.9045, 0.1128, 0.8043], ["Ga", 0.9866, 0.3259, 0.7162], ["O", 0.96, 0.31, 0.8523], ["O", 0.3345, 0.661, 0.7981], ["O", 0.6455, 0.6929, 0.7085], ["Ga", 0.9262, 0.0527, 0.6811], ["O", 0.0271, 0.5023, 0.9603], ["O", 0.042, 0.7197, 0.7012], ["Al", 0.798, 0.7921, 0.7312], ["O", 0.5471, 0.0091, 0.961], ["O", 0.7122, 0.485, 0.6971], ["O", 0.3886, 0.3318, 0.7092], ["O", 0.007, 0.3113, 0.7569], ["Ga", 0.279, 0.2194, 0.8518], ["O", 0.1802, 0.5731, 0.8447], ["O", 0.9508, 0.8073, 0.8556], ["Ga", 0.6919, 0.3315, 0.7187], ["Al", 0.5083, 0.8466, 0.9466], ["Al", 0.1421, 0.1721, 0.9437], ["Ga", 0.5223, 0.1245, 0.7659], ["Ga", 0.6639, 0.629, 0.6723], ["O", 0.5818, 0.5574, 0.7567], ["O", 0.0383, 0.2035, 0.7025], ["O", 0.6152, 0.6574, 0.9092], ["Ga", 0.84, 0.3301, 0.8764], ["O", 0.466, 0.5348, 0.8132], ["O", 0.7792, 0.9258, 0.8789], ["O", 0.0787, 0.2094, 0.9118], ["O", 0.2371, 0.3669, 0.8592], ["O", 0.0028, 0.552, 0.6536], ["Al", 0.6431, 0.5953, 0.8224], ["O", 0.5057, 0.0109, 0.6549], ["O", 0.8111, 0.1004, 0.6572], ["Ga", 0.1663, 0.6861, 0.6771], ["O", 0.9533, 0.6887, 0.9084], ["O", 0.8252, 0.7149, 0.9595], ["O", 0.6942, 0.4777, 0.8065], ["Al", 0.5307, 0.2473, 0.8819], ["Ga", 0.0629, 0.8882, 0.6833], ["Al", 0.2106, 0.0571, 0.7859], ["O", 0.7095, 0.1277, 0.7619], ["Ga", 0.6783, 0.1935, 0.9403], ["Al", 0.5224, 0.7645, 0.6921], ["O", 0.6018, 0.3127, 0.7537]]}, "definitions": "The barrier for holes is the channel's valence edge less the insulator's, and that for electrons is the insulator's conduction edge less the channel's. By our own rule, the glass's valence edge passes over one filled level for every 20 anions, which in oxides usually puts it 0.2 to 0.7 eV under the highest, and with nitrogen can put it further. Its conduction edge passes over up to as many empty levels that are spread over fewer than ten atoms.", "run_times": ["r²SCAN and HSE06 on the channel's crystal (4 atoms): 11 s on 16 vCPUs (Intel Xeon).", "melt, quench and vibrations of the glass with PET-MAD, 6 runs (125 atoms): 1,431 to 3,516 s each on 4 vCPUs (AMD EPYC, Intel Xeon).", "r²SCAN relaxation of the glass in the DFT code, 6 runs (125 atoms): 185 to 654 s each on 16 vCPUs (AMD EPYC, Intel Xeon).", "levels of the glass in the DFT code, once with HSE06 and twice with dielectric-dependent PBE0, 6 runs (125 atoms): 289 to 630 s each on 16 vCPUs (AMD EPYC, Intel Xeon).", "melt and quench of the insulator on the channel with PET-MAD, 10 runs (307 atoms): 743 to 2,523 s each on 16 vCPUs (AMD EPYC, Intel Xeon).", "r²SCAN relaxation of the stack in the DFT code, 10 runs (397 atoms): 287 to 835 s each on 16 vCPUs (AMD EPYC, Intel Xeon)."]}